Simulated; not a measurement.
{"formula": "InSnS2Br", "space_group": "P2_1/m", "property": "Mössbauer parameters", "of": {"nucleus": "119Sn"}, "method": {"name": "r²SCAN+rVV10", "program": "dft", "known_error": "In our tests its isomer shifts missed 27 measured ones by 0.12 mm/s on average, and its splittings were typically a quarter off, and too large for tin(II)."}, "notes": ["The parameters are for atoms at rest. Velocities are for the γ ray of 23.87 keV. The splitting has the sign of eQVzz, for the excited level's tabulated quadrupole moment Q of −132 mb (Stone, IAEA, INDC(NDS)-0833, 2021).", "The isomer shift is against CaSnO₃ or SnO₂, from the density at the nucleus by a straight line that is fitted to the measured shifts of 27 sites. How well it ranks similar crystals hasn't been tested.", "Spin–orbit coupling is left out, which can move the gradients at and beside In and Sn. In our tests it moved some heavy elements' by next to nothing, and Bi's in Bi₂Se₃ by over half.", "The remaining notes are on the crystal's structure and ground state.", "The gap in r²SCAN+rVV10 is typically 20 to 30% too narrow, by our tests."], "values": {"sites": {"Sn": {"isomer_shift_mm_per_s": 3.52, "quadrupole_splitting_mm_per_s": 1.18, "Vzz_1e21_V_per_m2": -14.2, "asymmetry": 0.16, "Vzz_axis": "along a"}}}, "structure": {"cell": {"a": 6.381, "b": 5.474, "c": 7.972, "beta": 83.79}, "sites": [["In", "2e", 0.1035, 0.25, 0.1361], ["Sn", "2e", 0.2331, 0.25, 0.591], ["S", "2e", 0.9007, 0.25, 0.4189], ["S", "2e", 0.9511, 0.25, 0.8644], ["Br", "2e", 0.4913, 0.25, 0.1771]], "relaxed_in": "r²SCAN+rVV10", "starting_structure": "a calculated one from the Alexandria database"}, "ground_state": {"method": "r²SCAN+rVV10", "program": "dft", "energy_above_hull_meV_per_atom": 48, "magnetic_order": "none"}, "notes_on_the_results": {"notes": ["By Löwdin's projections, Sn's valence shell holds 1.85 s and 1.64 p electrons, of which the p orbital along the axis of Vzz holds 0.66 electrons, and the two across it 0.49 each on average. These counts move charge from anions to cations, so they compare only between sites with like neighbours, and to about 0.03 electron. In our tests an imbalance of under 0.2 electron followed the gradient poorly. In a few test crystals an s electron was worth about +3.6 mm/s of shift, and a p electron −0.4."]}, "run_times": {"this_property": ["r²SCAN+rVV10 single point with electric field gradients (10 atoms, 150 k-points): 10 s on 16 vCPUs (Intel Xeon).", "r²SCAN+rVV10 single point (10 atoms, 150 k-points): 14 s on 16 vCPUs (Intel Xeon).", "Together these used 6.4 vCPU-minutes."]}}